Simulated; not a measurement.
{"formula": "Ba2CuAu", "space_group": "Pmc2_1", "property": "electron–phonon coupling and superconductivity", "method": {"name": "Harmonic phonons and their coupling to the electrons by linear response in r²SCAN, without spin–orbit coupling, and then the isotropic Eliashberg equations, with an assumed μ* of 0.13, the conventional value (arXiv:cond-mat/9604124), which we take at the phonons' root mean square energy", "program": "dft", "known_error": "In our tests on 39 superconductors it gave 0.3 to 5.5 times the measured transition temperature, and typically 1.3 times, on 20 its λ was typically 1.5 times the value inferred from experiment, and a few metals that hardly superconduct, or don't, got transitions of up to 12 K."}, "notes": ["The mesh of phonons stands for a supercell 13 Å wide. The electrons' smearing of 0.4 eV, with which the phonons were calculated, can hide a weak charge-density wave. For the sums over the Fermi surface, the phonons and their coupling were interpolated onto a much denser mesh.", "Spin–orbit coupling is left out, which may matter with Au.", "A transition temperature of zero means that none was found down to 0.1 K."], "caution": "Some of these results are doubtful; see the notes after them.", "structure": {"cell": {"a": 4.703, "b": 6.47, "c": 8.639}, "sites": [["Ba", "2a", 0, 0.1232, 0], ["Ba", "2b", 0.5, 0.3753, 0.3609], ["Cu", "2a", 0, 0.3445, 0.6512], ["Au", "2b", 0.5, 0.1472, 0.7117]], "relaxed_in": "r²SCAN", "starting_structure": "a calculated one from the Open Quantum Materials Database"}, "values": {"electron_phonon_coupling_lambda": 0.35, "lambda_by_the_element_that_moves": {"Ba": 0.19, "Cu": 0.06, "Au": 0.11}, "three_lowest_branches_share_of_lambda_percent": 22, "most_strongly_coupled_share_of_the_zone_that_gives_half_of_lambda_percent": 39, "superconducting_temperature_K": 0.0, "superconducting_temperature_at_other_mu_star_K": {"0.10": 0.13, "0.16": 0}, "superconducting_temperature_anisotropic_K": 0.0, "sommerfeld_coefficient_with_phonon_enhancement_mJ_per_K2_per_mol_of_formula_units": 8.3, "states_of_both_spins_at_fermi_level_per_eV_per_atom": 0.65, "plasma_energy_eV": 2.4, "root_mean_square_fermi_speed_1e6_m_per_s": 0.33, "coupling_weighted_logarithmic_mean_phonon_energy_meV": 6.8, "coupling_weighted_root_mean_square_phonon_energy_meV": 8.1, "lambda_times_mean_square_phonon_energy_meV2": 23, "phonon_energy_below_which_half_of_lambda_lies_meV": 7.2, "highest_phonon_energy_meV": 14}, "ground_state": {"method": "r²SCAN", "program": "dft", "energy_above_hull_meV_per_atom": 33, "magnetic_order": "none"}, "notes_on_the_results": {"notes": ["With an eighth of the points on the mesh for the Fermi surface, λ comes out within 1%. The full mesh's density of states is within 3% of the converged one. The phonons' own mesh wasn't refined. At q = (0, 0, 0.5), q = (0, 0.5, 0.5), q = (0.5, 0, 0.5) and q = (0.5, 0.5, 0.5) in the reciprocal axes of the cell that is given, where a distortion would double the primitive cell, the phonons are merely interpolated, so an instability there could be missed."]}, "run_times": {"this_property": ["r²SCAN single point, 2 runs (8 atoms): 30 s (36 k-points) and 2.1 min (360 k-points) on 4 vCPUs (Intel Xeon).", "r²SCAN relaxation (8 atoms, 144 k-points, 2 steps): 10 s on 16 vCPUs (Intel Xeon).", "r²SCAN DFPT electron–phonon coupling with its ground state, Boltzmann resistivity and Eliashberg equations (8 atoms, 216 k-points, 8-point q-mesh, 4,096-point fine k- and q-mesh): 54 min on 60 vCPUs (Intel Xeon).", "Together these used 54 vCPU-hours."]}}